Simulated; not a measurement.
{"formula": "Hg2TaBr5", "space_group": "I4mm", "property": "effective masses", "method": {"name": "r²SCAN+rVV10 without spin–orbit coupling or phonons, as the bare bands' conductivity masses, averaged over each edge's carriers at 300 K", "program": "The DFT code and BoltzTraP2 26.3.1", "known_error": "Our tests don't cover masses that fail their checks, or that are from a gap under 0.1 eV."}, "caution": "Some of these results are doubtful; see the notes after them.", "values": {"electron_mass_mₑ": null, "hole_mass_mₑ": null}, "structure": {"cell": {"a": 9.163, "c": 6.243}, "sites": [["Hg", "4b", 0, 0.5, 0], ["Ta", "2a", 0, 0, 0.2798], ["Br", "2a", 0, 0, 0.6621], ["Br", "8c", 0.1842, 0.1842, 0.1835]], "relaxed_in": "r²SCAN+rVV10", "starting_structure": "a calculated one from the Alexandria database"}, "ground_state": {"method": "r²SCAN+rVV10", "program": "dft", "energy_above_hull_meV_per_atom": 111, "magnetic_order": "none"}, "notes_on_the_results": {"notes": ["Carrier masses, by BoltzTraP2 on the DFT code's bands in r²SCAN+rVV10 without spin–orbit coupling, whose gap is 0.07 eV. They are averaged over the carriers in all of a band edge's valleys at 300 K, with one relaxation time. Below, k is in the reciprocal axes of the conventional cell. The figures in these notes are only a guide, and aren't given as values.", "Electrons, whose edge lies at the zone-boundary point k = (0.5, 0.5, 0.5): 0.66 mₑ in the ab plane and 32.4 along c, with a harmonic mean of 0.98. Their density-of-states mass, with all bands and valleys, is 3.27 mₑ. At the edge's own wavevector, the next band lies 0.32 eV higher. Among the states within 0.1 eV of the edge, that vertical distance falls to about 0.20 eV.", "Holes, whose edge lies at the zone-boundary point k = (0.5, 0.5, 0): 0.47 mₑ in the ab plane and 0.14 along c, with a harmonic mean of 0.26. Their density-of-states mass, with all bands and valleys, is 0.74 mₑ. At the edge's own wavevector, the next band lies 2.02 eV lower. Among the states within 0.1 eV of the edge, that vertical distance falls to about 1.93 eV.", "With a gap under 0.1 eV the masses are unsure, since a slight error in the levels could close it, or change a light mass greatly.", "The remaining notes are on the crystal's structure and ground state.", "The crystal's relaxation moved far from the starting structure.", "In r²SCAN+rVV10, a gap as narrow as this crystal's is often half the real one, or less.", "Spin–orbit coupling takes the ground state's density of states at the Fermi level from 0.00 to 0.08 per eV per atom."]}, "run_times": {"this_property": ["r²SCAN+rVV10 single point with band energies (8 atoms, 180 k-points, bands at 36 k-points): 35 s on 4 vCPUs (Intel Xeon).", "r²SCAN+rVV10 single point with band energies, 5 runs (8 atoms, 180 k-points): from 15 s (bands at 252 k-points) to 29 s (bands at 320 k-points) on 16 vCPUs (Intel Xeon), summing to 1.9 min.", "BoltzTraP2, band interpolation and Boltzmann transport (8 atoms, 4 bands, 680 irreducible k-points): 22 s on 4 vCPUs (Intel Xeon).", "Together these used 34 vCPU-minutes."]}}